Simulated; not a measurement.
{"formula": "MnRh4Zn2Ge", "space_group": "P4/mmm", "property": "relaxed structure and formation energy", "method": {"name": "r²SCAN", "program": "dft", "known_error": "On magnetic metals in our tests, it missed measured formation enthalpies by 0.08 eV per atom and volumes by 2% on average. Its competing phases and elements may have used any of our builds. Put on one zero, their energies agreed within 0.13 meV per atom in nine of ten, but about one magnetic run in fifty ended in another state."}, "notes": ["A learned potential took the relaxation's first steps, and DFT finished it. No distortion of lower symmetry was looked for, except any that an order of spins or orbitals brings, so the crystal may be unstable against one.", "The hull is built from a list of measured and predicted phases of these elements, in the same method. Most of those were relaxed by a learned potential and then loosely by DFT, which in a few left the potential's cell as it was.", "In our tests the cohesive energies of 22 transition metals missed by 0.4 eV per atom on average, and a compound carries its elements' errors in proportion.", "The states at the Fermi level are averaged over about 0.1 eV.", "A label such as Zn1 counts that element's sites, in the structure's order.", "Our list of phases has no other structure of this formula, so none was compared.", "r²SCAN can give a metal moments that are too large, or that the real one lacks, and can choose the wrong order."], "structure": {"cell": {"a": 4.232, "c": 6.03}, "sites": [["Mn", "1a", 0, 0, 0], ["Rh", "4i", 0, 0.5, 0.2586], ["Zn", "1b", 0, 0, 0.5], ["Zn", "1c", 0.5, 0.5, 0], ["Ge", "1d", 0.5, 0.5, 0.5]], "relaxed_in": "r²SCAN", "before_relaxation": {"source": "a calculated one from the Open Quantum Materials Database", "space_group": "P4/mmm", "cell": {"a": 4.278, "c": 6.058}, "sites": [["Mn", "1a", 0, 0, 0], ["Rh", "4i", 0, 0.5, 0.2572], ["Zn", "1b", 0, 0, 0.5], ["Zn", "1c", 0.5, 0.5, 0], ["Ge", "1d", 0.5, 0.5, 0.5]]}}, "values": {"formation_energy_eV_per_atom": -0.546, "energy_above_hull_meV_per_atom": 10, "cohesive_energy_eV_per_atom": 4.52, "band_gap_eV": 0.0, "states_at_fermi_level_per_eV_per_atom": 0.43, "unenhanced_sommerfeld_coefficient_mJ_per_K2_per_mol_of_atoms": 1.01, "density_g_per_cm3": 10.3, "volume_Å3_per_atom": 13.5, "magnetic_order": "antiferromagnetic", "kind_of_order_is_decided_in_this_method": true, "net_moment_μB_per_formula_unit": 0.0, "dimensions_of_bonding": 3, "is_polar": false, "nearest_neighbours_Å": {"Rh–Ge": 2.57, "Rh–Zn": 2.57, "Mn–Rh": 2.63}, "neighbours": {"Mn": "8 Rh at 2.63 Å and 6 Zn (4 at 2.99 and 2 at 3.02 Å)", "Rh": "4 Zn (2 at 2.57 and 2 at 2.63 Å), 2 Ge at 2.57 Å, 2 Mn at 2.63 Å and 6 Rh (1 at 2.91, 4 at 2.99 and 1 at 3.12 Å)", "Zn1": "8 Rh at 2.57 Å, 4 Ge at 2.99 Å and 2 Mn at 3.02 Å", "Zn2": "8 Rh at 2.63 Å, 4 Mn at 2.99 Å and 2 Ge at 3.02 Å", "Ge": "8 Rh at 2.57 Å and 6 Zn (4 at 2.99 and 2 at 3.02 Å)"}, "lowest_mixture_of_other_formulas": [{"formula": "Rh4Zn3Ge", "space_group": "R-3m", "share_of_atoms": 0.667, "formation_energy_eV_per_atom": -0.561, "structure_is_by_analogy": true}, {"formula": "Mn4Rh5Ge", "space_group": "R-3m", "share_of_atoms": 0.208, "formation_energy_eV_per_atom": -0.527, "structure_is_from": "our own calculations"}, {"formula": "Mn2Rh3Ge", "space_group": "P-3m1", "share_of_atoms": 0.125, "formation_energy_eV_per_atom": -0.575, "structure_is_by_analogy": true}], "energy_above_that_mixture_meV_per_atom": 10}, "notes_on_the_results": {"notes": ["The formation energy is relative to antiferromagnetic δ-Mn (lower in r²SCAN than its usual form), fcc Rh, hcp Zn and diamond Ge."]}, "run_times": {"relaxation_and_ground_state": ["The learned potential PET-OMat, first guess at the structure, which DFT may not use (8 atoms): 11 s on 4 vCPUs (AMD EPYC).", "r²SCAN single point, 9 runs (spin-polarised): from 10 s (8 atoms, 96 k-points) to 28 s (8 atoms, 810 k-points) on 4 vCPUs (AMD EPYC), summing to 2.9 min.", "r²SCAN single point, 3 runs (16 atoms, spin-polarised): from 12 s (256 k-points, light settings) to 25 s (400 k-points) on 16 vCPUs (AMD EPYC), summing to 49 s.", "r²SCAN relaxation, 2 runs (spin-polarised): 13 s (8 atoms, 360 k-points, 6 steps) and 24 s (16 atoms, 200 k-points, 5 steps) on 16 vCPUs (AMD EPYC).", "r²SCAN relaxation (16 atoms, 200 k-points, spin-polarised, 4 steps): 3.5 min on 16 vCPUs (AMD EPYC).", "r²SCAN single point, 2 runs (16 atoms, 400 k-points, spin-polarised): 99 s to 2.1 min each on 16 vCPUs (AMD EPYC).", "r²SCAN single point with band energies (16 atoms, 400 k-points, bands at 197 k-points, spin-polarised): 51 s on 16 vCPUs (AMD EPYC).", "Together these used 2.8 vCPU-hours."]}}